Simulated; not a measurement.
{"formula": "Tl3TaS4", "space_group": "I-43m", "property": "barrier to an ion's migration", "of": {"ion": "Tl", "charge": 1, "mechanism": "interstitial", "path": "the easiest"}, "method": {"name": "r²SCAN+rVV10 in a supercell, on paths from nudged elastic bands in the learned potential PET-MAD", "program": "The DFT code, with UPET 0.3.1 and ASE 3.30 for the paths", "known_error": "For insulators' own interstitials we have compared only four barriers with measurements, and plain r²SCAN was 0.2 to 0.4 eV too low for F in three fluorites, and 0.06 for Ag in AgBr."}, "notes": ["The barrier is the least energy, above the lowest form of one isolated interstitial, at which the hops that were found join into an endless path. The energy to make the interstitial, its binding to other defects, and zero-point motion are left out.", "The supercell has 64 atoms and repeats every 13.3 Å, with the crystal's lattice held. The interstitial is made by adding Tl⁺, against a uniform background charge, so no polaron goes with it.", "The potential's own figures and the hops' lengths come from structures that the learned potential PET-MAD relaxed and DFT didn't. The potential was trained on r²SCAN, and has no notion of charge.", "The limiting hop is that of DFT's path, and needn't be the one that sets the potential's own barrier.", "The search follows a limited number of forms and hops, and can miss a lower path.", "Fixed settings of the search for hops, unless a run says otherwise: BFGS relaxes the defect's forms to 0.015 eV/Å or for 150 steps, whichever comes first. Each hop is first relaxed halfway along, in up to 5 of the roomiest ways past the atoms in between. Only hops that may bear on a barrier, and a few more, get a band, by one of those ways. Another way gets one only if its middle lies below that band's top, so a lower way can be missed. A band starts with 5 to 9 images between its ends, and has springs of 1 eV/Å² and the improved tangent. FIRE moves it to 0.3 eV/Å or for 25 steps, and then, with its top image climbing and looser limits for the others, to 0.04 eV/Å or for 80 steps. A band that passes a resting place is split there. A top image that hasn't settled is then moved on its own, by BFGS. A hop is given up if its ends relax to other places, if over 0.12 eV/Å is left on its top image, or if an atom jumps over 2.2 Å between images. In a larger cell BFGS relaxes each form and saddle to 0.01 eV/Å or for 110 steps, with a saddle kept from moving along its unstable mode, or along its band if none is found. It counts as lost there if its fastest atom's distance to one of its 4 nearest neighbours changes by over 0.3 Å. Any band still running 120 minutes into the search is stopped, and so is any relaxation at 180 minutes.", "Fixed settings of the denser bands in PET-MAD: up to 12 hops that still have no saddle, and may decide the easiest path or the barrier that was asked for, get such bands from two starts, and keep the lower. Those have 7 to 35 images between their ends, whatever number the run has set, and springs of 5 eV/Å². FIRE moves them whole for up to 250 steps, and only then do their top images climb, by BFGS. They are given up 220 minutes into the search, and in this potential the search's other two limits on time are 180 minutes longer than usual.", "Fixed settings of DFT's correction of a hop: it takes up to 10 quasi-Newton steps, which start from the potential's force constants and move no atom over 0.2 Å. They end once the next is predicted to change the energy by under 0.02 eV, or 0.06 after the last that is allowed, and that change is added. A saddle whose first forces reach 0.15 eV/Å (rms) is also tested by a step off it, if any step is left.", "The values leave out spin–orbit coupling.", "The remaining notes are on the crystal's structure and ground state.", "The gap in r²SCAN+rVV10 is typically 20 to 30% too narrow, by our tests.", "With spin–orbit coupling a gap in r²SCAN+rVV10 is usually too narrow, so it needn't be nearer the real one than the gap without."], "caution": "Some of these results are doubtful; see the notes after them.", "structure": {"cell": {"a": 7.652}, "sites": [["Tl", "6b", 0, 0.5, 0.5], ["Ta", "2a", 0, 0, 0], ["S", "8c", 0.1718, 0.1718, 0.1718]], "relaxed_in": "r²SCAN+rVV10", "starting_structure": "a measured one from the Crystallography Open Database"}, "values": {"barrier_eV": 0.05, "path_crosses_the_crystal": "in all three directions", "hops_calculated_in_DFT": [{"between": "form A and form A", "atoms_move_by_Å": [2.59, 1.49, 1.49], "saddle_above_the_lowest_form_eV": 0.05}, {"between": "form A and form A", "atoms_move_by_Å": [2.36, 2.36, 1.49, 1.49], "saddle_above_the_lowest_form_eV": 0.06}, {"between": "form A and form B", "length_Å": 1.06, "saddle_above_the_lowest_form_eV": 0.12}], "energy_above_the_lowest_form_eV": {"form A": 0.0, "form B": 0.11}, "neighbours_of_the_ion_that_moves_farthest": {"at_the_limiting_saddle": "3 S at 2.86 to 3.11 Å, 1 more S at 3.41 Å and 3 Ta at 3.89 to 4.27 Å", "nearest_other_atom_there": "Tl at 3.02 Å", "nearest_S_there_had_they_not_moved": "2.60 to 3.23 Å"}, "by_the_learned_potential_alone": {"barrier_without_size_correction_eV": 0.06, "energies_along_the_limiting_hop_without_size_correction_eV": [0.0, 0.07, 0.09, 0.09, 0.07, 0.09, 0.1, 0.07, 0.01], "limiting_hop_bows_by_Å": 0.3}}, "ground_state": {"method": "r²SCAN+rVV10", "program": "dft", "energy_above_hull_meV_per_atom": 0, "magnetic_order": "none"}, "notes_on_the_results": {"notes": ["As the potential relaxes it in this supercell, without DFT, the interstitial can rest in several forms. Form A is a pair of Tl atoms 3.02 Å apart, in place of one on a site of Tl. Form B, which is 0.05 eV higher, is spread out, with 3 Tl atoms off their sites in place of 2, whose sites span 3.83 Å.", "For 1 of the other saddles, DFT's energy is that of a structure which the potential relaxed and DFT didn't, since DFT's forces on it were already small.", "The barrier isn't corrected for the strain between the defect and its periodic copies, which is often worth 0.1 eV. The potential's correction, from a cell of 256 atoms (21.6 Å), wasn't applied, since not every form and saddle could be followed into that cell.", "On the potential's interstitial and saddle, r²SCAN+rVV10 found forces of 0.05 eV/Å (rms). Relaxing them in r²SCAN+rVV10 moved atoms by up to 0.07 Å. That took 1 step for the interstitial and 1 step for the saddle.", "Of 11 candidate hops, the potential has a finished band for 9. The search dropped 1 of the 11 beforehand, for lying over about 5 eV halfway or for sliding to another resting place. With no correction for the cell's size, it has the limiting hop's top at 0.10 eV. The lowest hops that this calculation left to the potential are one from form B to form B, in which 5 atoms move, but not in step, by 2.72, 1.98, 1.87, 1.16 and 1.06 Å, with its top at 0.08 eV; one from form A to form B, in which 4 atoms move together, by 2.93, 1.49, 1.16 and 1.06 Å, at 0.08 eV; one from form B to form B, in which 4 atoms move together, by 2.28, 2.11, 1.06 and 1.06 Å, at 0.09 eV. Those with no finished band include one from form A to form A, in which 3 atoms move, by 3.34, 1.49 and 1.49 Å, whose roughly relaxed middle lies at 0.27 eV.", "To the potential this lattice is squeezed, with a mean pressure of 0.9 GPa, which can shift its own values.", "In the supercell the potential has 0.06 eV for the saddle that limits its own easiest path, and on the same structures, with no atom moved, a second potential, PET-OMat, has 0.12 eV."]}, "run_times": {"this_property": ["The learned potential PET-MAD, relaxations and nudged elastic bands for an interstitial's hops, then single points of the smaller cell in PET-OMat (65 atoms, at least 9 paths, minima and saddles relaxed again with 257 atoms): 8.2 min on 16 vCPUs (Intel Xeon).", "The learned potential PET-MAD, finite-difference Hessian to precondition DFT's steps, 5 runs (65 atoms): 55 to 73 s each on 4 vCPUs (AMD EPYC), summing to 5.4 min.", "r²SCAN+rVV10 single point, 9 runs (65 atoms, 1 k-point, charged cell): 27 to 33 s each on 4 vCPUs (AMD EPYC), summing to 4.6 min.", "Together these used 2.9 vCPU-hours."]}}